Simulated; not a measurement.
{"material": "amorphous SiO₂/largely crystalline HfO₂ with an oxide layer of 75% Sr and 25% Al", "family": "dipole layers between amorphous silica and largely crystalline hafnia", "design": {"dopant": "Al", "codopant": "Sr", "share": 75}, "added_cations_1e14_per_cm2": {"Al": 1.81, "Sr": 5.44}, "method": "Learned potentials made this structure. NEP89 quenched the two films, and PET-MAD relaxed them, and then, with every mass set to 25 u, melted the middle of the stack at 5000 K, held it at 3200 K for 4.5 ps, cooled it to 1400 K in 9 ps and then to 100 K, and relaxed it. r²SCAN at 500 eV (PAW, Γ point, dipole correction) then relaxed it for up to 12 steps, towards 0.12 eV/Å. Atoms tagged 0 stayed where the potentials put them, and those tagged 2 moved as one body. The undoped stacks' and crystalline oxides' values were calculated beforehand in the DFT code, with the same PAW files. A threshold shift is the vacuum step of a blank, which is the same stack with a layer of HfO₂, less this stack's.", "check_against_measurements": "This method missed its check: for six elements, differences between mean shifts were 0.32 V off, where 0.25 was allowed and predicting no change gives 0.44. That supports a large change's direction, and not its size. The other quantities are unchecked. Measured with Al alone, in other stacks: +40 mV for each 10¹⁴/cm² (Suarez-Segovia et al., IEEE Electron Device Letters), and +0.12 V for 0.56 nm of its oxide (Zheng et al., IEEE Transactions on Electron Devices, 2022). Measured with Sr alone, in other stacks: the most negative of five caps of unknown dose (Kirsch et al., Applied Physics Letters, 2008), whose shifts were 0.25 to 0.6 V in size (Sivasubramani et al., VLSI Symposium 2007).", "limits": "There is no silicon channel, gate metal or fixed charge, and the layer was put at the interface by hand. The potentials have no explicit long-range electrostatics. PET-MAD's energies favour large dipoles more than r²SCAN's do, so it probably exaggerates differences between layers. The slab's free faces can set its gap. The melt's height is fixed by an assumed volume for each oxide, which the added thickness mostly repeats.", "note": "This is one small glass. Its step scatters from glass to glass by 0.6 to 1.2 V, depending on the layer, so only the mean of many is a prediction. A state's shares are as the DFT code divides it among the atoms, and another division would give other shares.", "zero_of_the_shifts": "The blank only adds HfO₂ to HfO₂, which should shift nothing, yet its vacuum step lies 0.26 ± 0.05 V from that of the stack with no layer, for an unknown cause. So the zero of these shifts is unsure by about that much, and those from the blank were mostly more negative than the measured ones.", "threshold_shift_of_all_cells_V": {"mean": -0.864, "standard_error": 0.083, "cells": 128, "mean_from_the_stack_with_no_layer": -0.599}, "r2SCAN": {"vacuum_step_hafnia_less_silica_eV": -2.832, "slab_gap_eV": 2.728, "highest_filled_state_shares": {"Si": 0.04, "O": 0.93, "Hf": 0.0, "Sr": 0.03, "Al": 0.0}, "lowest_empty_state_shares": {"Si": 0.0, "O": 0.4, "Hf": 0.6, "Sr": 0.0, "Al": 0.0}, "threshold_shift_V": 1.206, "largest_force_left_eV_per_angstrom": 0.082, "dopants": {"Al": {"effective_coordination_number": 3.95, "oxygen_bond_angstrom": 1.783, "share_of_its_oxygens_on_Si": 0.5, "share_of_its_oxygens_on_Hf": 0.38}, "Sr": {"effective_coordination_number": 5.01, "oxygen_bond_angstrom": 2.531, "share_of_its_oxygens_on_Si": 0.58, "share_of_its_oxygens_on_Hf": 0.65}}, "Si_O_Si_bridges": 39, "oxygens_on_one_Si": 19, "O_O_bonds": 0}, "structure_from_the_learned_potentials": {"cell_angstrom": [10.5, 10.5, 29.0], "elements": "Si Si O O Si O O Si O Si Si Si O O O O Si Si O O O O Si O O O O O Si O Si O O O O O Si O Si O Si O O O O O O O O O Si O Si Si Si Si O Si O O O O O Si Si O O O O O O Si O O O O O O Hf O O O O O Hf O O Hf O Hf O O Hf O O O Hf Hf O Hf Hf O O Hf O O O O Hf Hf O Hf Hf Hf O O O O Hf O O O O O O O Hf O Hf Hf O O Hf O O O O Hf Hf Hf O Hf O O O O O O Sr O O Al Sr Al Sr Sr O Sr O O Sr", "tags": "10011110111001011101001010100101101010011100011111101000111000010011101011221221211222222111112112122221121222212121111222111111212221212121112211111111111111111", "positions_angstrom": [[8.96, 5.624, 13.86], [10.06, 7.42, 6.325], [2.42, 7.739, 7.464], [3.456, 8.097, 9.814], [8.794, 0.886, 11.607], [0.753, 3.432, 9.53], [6.469, 4.565, 10.596], [6.4, 3.985, 6.872], [2.781, 3.33, 14.151], [1.789, 3.284, 15.438], [9.803, 1.196, 17.046], [7.18, 6.887, 6.019], [9.618, 8.591, 7.377], [0.29, 2.821, 15.05], [2.889, 2.609, 8.388], [0.69, 9.608, 9.89], [10.237, 3.339, 10.792], [7.742, 4.622, 9.623], [6.654, 5.325, 5.929], [0.083, 5.686, 14.133], [2.307, 5.9, 5.668], [6.117, 7.909, 5.288], [5.103, 5.288, 11.031], [0.992, 3.598, 6.862], [4.04, 4.561, 10.004], [8.722, 7.001, 5.459], [10.38, 7.558, 11.11], [6.251, 1.048, 8.436], [8.091, 9.01, 7.742], [1.755, 4.765, 16.166], [3.432, 8.661, 8.314], [2.422, 0.986, 10.529], [4.825, 1.274, 16.086], [0.709, 1.144, 8.309], [8.684, 3.524, 10.306], [4.889, 4.062, 7.441], [9.432, 6.274, 11.082], [2.571, 5.163, 8.142], [4.986, 8.916, 5.913], [10.495, 5.083, 11.103], [1.69, 0.276, 9.326], [9.226, 9.796, 11.789], [0.806, 8.001, 5.421], [0.138, 6.085, 7.086], [6.625, 2.439, 6.291], [8.492, 1.371, 16.131], [7.319, 0.934, 10.92], [8.542, 6.352, 12.47], [9.996, 1.589, 10.826], [8.444, 6.094, 9.81], [4.591, 8.336, 10.947], [2.778, 10.134, 8.307], [0.149, 9.118, 11.293], [1.266, 2.675, 8.197], [3.678, 4.028, 8.508], [6.469, 0.862, 6.811], [5.372, 6.904, 10.915], [3.299, 0.73, 15.99], [2.476, 2.111, 16.445], [7.447, 4.266, 8.071], [7.717, 10.283, 6.755], [4.834, 8.659, 7.52], [3.55, 8.438, 5.227], [6.634, 0.05, 9.734], [1.484, 5.181, 6.916], [7.299, 7.582, 7.505], [0.284, 3.192, 12.408], [7.791, 9.513, 9.235], [8.792, 1.41, 13.169], [5.354, 0.035, 5.886], [5.479, 9.624, 10.43], [2.321, 7.546, 5.849], [1.127, 9.371, 12.581], [8.501, 6.458, 15.176], [3.737, 4.339, 23.722], [6.182, 7.833, 23.77], [7.786, 0.579, 20.196], [6.502, 6.081, 21.958], [7.618, 0.833, 22.238], [1.001, 4.304, 20.079], [3.781, 6.078, 21.762], [9.575, 8.097, 16.881], [2.652, 7.481, 20.066], [9.035, 9.581, 21.761], [7.619, 4.332, 22.244], [8.989, 7.833, 23.718], [3.736, 0.834, 23.713], [2.37, 7.83, 22.239], [6.177, 0.828, 23.763], [2.562, 8.729, 13.902], [5.026, 5.201, 16.119], [1.597, 7.198, 17.373], [10.086, 9.743, 19.933], [4.304, 7.475, 17.768], [8.983, 0.835, 23.714], [2.973, 9.947, 16.962], [6.421, 9.702, 19.71], [10.283, 6.081, 23.347], [10.402, 7.586, 19.819], [2.37, 4.332, 22.244], [5.035, 9.579, 23.341], [6.5, 2.583, 21.955], [1.255, 9.582, 21.96], [10.485, 6.485, 16.092], [0.357, 0.409, 16.056], [6.181, 4.328, 23.773], [0.888, 8.312, 15.131], [9.029, 2.586, 21.761], [5.032, 6.08, 23.349], [2.367, 0.833, 22.242], [3.78, 2.589, 21.763], [8.734, 6.326, 19.48], [7.622, 7.831, 22.243], [4.543, 6.25, 19.675], [1.251, 6.08, 21.952], [9.628, 10.384, 18.092], [5.146, 8.129, 19.99], [7.796, 8.04, 20.113], [10.137, 2.865, 19.933], [8.987, 4.339, 23.719], [3.783, 9.579, 21.757], [1.25, 2.582, 21.952], [0.292, 1.024, 20.358], [4.624, 0.157, 19.245], [7.21, 5.882, 18.26], [3.222, 7.063, 14.752], [1.288, 6.152, 19.17], [6.542, 2.677, 17.859], [10.282, 9.58, 23.348], [3.383, 6.1, 16.502], [0.932, 7.829, 23.769], [0.926, 0.833, 23.771], [5.032, 2.581, 23.348], [8.335, 4.234, 19.937], [0.93, 4.329, 23.77], [6.894, 9.772, 15.211], [3.739, 7.832, 23.712], [3.469, 9.064, 18.865], [10.281, 2.582, 23.346], [0.742, 9.206, 17.056], [1.467, 9.56, 18.98], [6.694, 0.613, 16.573], [6.506, 9.58, 21.95], [9.029, 6.083, 21.761], [6.764, 9.593, 17.81], [2.985, 0.118, 14.51], [8.386, 4.105, 13.897], [4.565, 4.935, 12.489], [9.127, 9.68, 14.408], [5.483, 4.497, 19.729], [10.079, 5.666, 18.042], [6.916, 4.144, 18.724], [5.381, 3.757, 14.338], [9.631, 2.875, 13.738], [4.254, 2.633, 18.655], [6.69, 7.498, 16.444], [3.86, 8.58, 12.368], [1.923, 1.391, 12.628], [10.122, 2.462, 17.992], [3.113, 5.266, 18.606], [2.042, 5.143, 12.576]]}, "structure_after_r2SCAN": {"cell_angstrom": [10.5, 10.5, 29.0], "elements": "Si Si O O Si O O Si O Si Si Si O O O O Si Si O O O O Si O O O O O Si O Si O O O O O Si O Si O Si O O O O O O O O O Si O Si Si Si Si O Si O O O O O Si Si O O O O O O Si O O O O O O Hf O O O O O Hf O O Hf O Hf O O Hf O O O Hf Hf O Hf Hf O O Hf O O O O Hf Hf O Hf Hf Hf O O O O Hf O O O O O O O Hf O Hf Hf O O Hf O O O O Hf Hf Hf O Hf O O O O O O Sr O O Al Sr Al Sr Sr O Sr O O Sr", "tags": "10011110111001011101001010100101101010011100011111101000111000010011101011221221211222222111112112122221121222212121111222111111212221212121112211111111111111111", "positions_angstrom": [[9.003, 5.544, 13.84], [10.06, 7.42, 6.325], [2.42, 7.739, 7.464], [3.462, 8.086, 9.809], [8.798, 0.839, 11.587], [0.748, 3.421, 9.528], [6.475, 4.551, 10.585], [6.4, 3.985, 6.872], [2.836, 3.218, 14.124], [1.848, 3.172, 15.409], [9.901, 1.084, 16.969], [7.18, 6.887, 6.019], [9.618, 8.591, 7.377], [0.342, 2.713, 15.032], [2.889, 2.609, 8.388], [0.701, 9.584, 9.876], [10.236, 3.293, 10.786], [7.752, 4.602, 9.619], [6.654, 5.325, 5.929], [0.125, 5.558, 14.107], [2.307, 5.9, 5.668], [6.117, 7.909, 5.288], [5.114, 5.272, 11.022], [0.992, 3.598, 6.862], [4.037, 4.549, 10.01], [8.722, 7.001, 5.459], [10.411, 7.509, 11.094], [6.251, 1.048, 8.436], [8.091, 9.01, 7.742], [1.826, 4.654, 16.131], [3.432, 8.661, 8.314], [2.405, 0.986, 10.515], [4.874, 1.175, 16.057], [0.709, 1.144, 8.309], [8.681, 3.499, 10.312], [4.889, 4.062, 7.441], [9.458, 6.23, 11.072], [2.571, 5.163, 8.142], [4.986, 8.916, 5.913], [10.503, 5.027, 11.132], [1.682, 0.269, 9.314], [9.228, 9.745, 11.75], [0.806, 8.001, 5.421], [0.138, 6.085, 7.086], [6.625, 2.439, 6.291], [8.568, 1.253, 16.09], [7.306, 0.91, 10.941], [8.576, 6.298, 12.468], [9.979, 1.549, 10.787], [8.471, 6.064, 9.803], [4.607, 8.318, 10.925], [2.778, 10.134, 8.307], [0.155, 9.071, 11.265], [1.266, 2.675, 8.197], [3.678, 4.028, 8.508], [6.469, 0.862, 6.811], [5.386, 6.888, 10.903], [3.353, 0.625, 15.95], [2.522, 1.997, 16.418], [7.447, 4.266, 8.071], [7.717, 10.283, 6.755], [4.834, 8.659, 7.52], [3.55, 8.438, 5.227], [6.633, 0.046, 9.727], [1.484, 5.181, 6.916], [7.299, 7.582, 7.505], [0.303, 3.112, 12.394], [7.798, 9.516, 9.236], [8.83, 1.337, 13.157], [5.354, 0.035, 5.886], [5.482, 9.618, 10.423], [2.321, 7.546, 5.849], [1.118, 9.308, 12.575], [8.575, 6.393, 15.157], [3.891, 4.223, 23.661], [6.336, 7.718, 23.708], [7.929, 0.467, 20.14], [6.656, 5.966, 21.896], [7.773, 0.718, 22.176], [1.135, 4.175, 20.027], [3.935, 5.962, 21.7], [9.652, 7.948, 16.946], [2.796, 7.356, 20.003], [9.19, 9.465, 21.7], [7.774, 4.217, 22.182], [9.144, 7.718, 23.657], [3.89, 0.718, 23.652], [2.524, 7.715, 22.178], [6.331, 0.713, 23.701], [2.575, 8.642, 13.863], [5.103, 5.1, 16.032], [1.691, 7.079, 17.316], [10.216, 9.637, 19.879], [4.404, 7.362, 17.684], [9.138, 0.72, 23.653], [3.054, 9.831, 16.911], [6.538, 9.598, 19.651], [10.438, 5.965, 23.285], [10.53, 7.462, 19.782], [2.525, 4.217, 22.182], [5.189, 9.463, 23.28], [6.655, 2.468, 21.894], [1.41, 9.466, 21.898], [10.561, 6.367, 16.051], [0.431, 0.271, 15.978], [6.335, 4.213, 23.712], [0.89, 8.181, 15.097], [9.183, 2.471, 21.7], [5.187, 5.964, 23.288], [2.521, 0.718, 22.181], [3.934, 2.474, 21.702], [8.845, 6.229, 19.409], [7.776, 7.715, 22.182], [4.686, 6.137, 19.578], [1.406, 5.965, 21.891], [9.751, 10.287, 18.042], [5.277, 8.023, 19.905], [7.93, 7.952, 20.057], [10.252, 2.76, 19.851], [9.142, 4.223, 23.658], [3.938, 9.463, 21.696], [1.404, 2.466, 21.891], [0.429, 0.928, 20.277], [4.728, 0.05, 19.194], [7.246, 5.79, 18.265], [3.229, 6.968, 14.697], [1.412, 6.036, 19.112], [6.628, 2.566, 17.817], [10.437, 9.465, 23.287], [3.463, 5.987, 16.422], [1.086, 7.713, 23.708], [1.08, 0.718, 23.71], [5.186, 2.466, 23.287], [8.435, 4.125, 19.887], [1.085, 4.214, 23.708], [6.924, 9.703, 15.146], [3.894, 7.716, 23.65], [3.585, 8.948, 18.795], [10.436, 2.466, 23.285], [0.806, 9.077, 17.02], [1.581, 9.43, 18.936], [6.756, 0.526, 16.52], [6.66, 9.464, 21.888], [9.184, 5.968, 21.7], [6.875, 9.507, 17.754], [3.023, 0.018, 14.475], [8.419, 4.028, 13.887], [4.593, 4.912, 12.485], [9.163, 9.574, 14.344], [5.572, 4.354, 19.702], [10.186, 5.525, 18.014], [7.002, 4.027, 18.691], [5.458, 3.639, 14.246], [9.668, 2.798, 13.732], [4.322, 2.531, 18.584], [6.735, 7.403, 16.393], [3.883, 8.553, 12.354], [1.935, 1.311, 12.624], [10.232, 2.346, 17.919], [3.234, 5.159, 18.534], [2.081, 5.043, 12.554]]}, "run_times": ["melt and quench of 2 cells with the learned potential PET-MAD, 64 runs (161 atoms): 2,512 to 5,317 s each on 4 vCPUs (AMD EPYC, Intel Xeon).", "r²SCAN relaxation, 128 runs (161 atoms): 124 to 1,238 s each on 16 vCPUs (AMD EPYC, Intel Xeon).", "HSE06 single point, 4 runs (161 atoms): 548 to 778 s each on 16 vCPUs (AMD EPYC, Intel Xeon)."]}